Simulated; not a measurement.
{"material": "amorphous Ga₂Hf₂O₇ on GaAs", "family": "amorphous insulators on silicon, germanium and other cubic channels", "design": {"channel": "GaAs", "host": "Ga", "guest": "Hf", "share": 0.5, "nitrogen": 0}, "what": "one periodic stack of amorphous Ga₂Hf₂O₇ and GaAs(001), with two interfaces", "formula": "Ga74Hf26As40O103", "method": "A stack is periodic, with two abrupt interfaces on GaAs(001), and has no native oxide, interlayer, hydrogen or fixed charge. Both of the channel's faces end in Ga. The insulator has just enough extra anions to take the electrons of the faces' cut bonds. The insulator was melted and quenched between the faces by the learned potential PET-MAD, with every mass set to 25 u, under restraints that keep the channel whole, its back bonds free of anions, the anions apart and the film unpolarised. Then r²SCAN relaxed it for up to about eight steps at one k-point, with the channel's inner planes held, and lined up the two sides by the potentials at their atoms. The insulator's edges are medians over 6 cells of the glass alone, which PET-MAD quenched and r²SCAN relaxed. They are from PBE0 with 1/ε∞ of exact exchange, in one snapshot of PET-MAD's zero-point and 300 K vibrations. The channel's edges are HSE06's at r²SCAN's lattice, with the valence edge raised as spin–orbit coupling raises r²SCAN's. The code is our DFT code, but for the channel's lattice and spin–orbit shift and the glass's ε∞, which are VASP's.", "check_against_measurements": {"summary": "This method failed its check, against internal photoemission from one group on 12 channels and photoemission from seven groups on silicon. Between channels, a change in the insulator's conduction edge over the channel's valence edge was 0.68 eV off (root mean square), where 0.5 was allowed and predicting no change gives 0.70. A change of insulator was 0.69 eV off for electrons, against 0.64, and 0.87 for holes, against 0.92. Without silica, both were about twice as far off as predicting no change. Against internal photoemission, the conduction edges of insulators other than silica lay 0.5 eV too low on silicon, on average, and 0.5 eV too high on germanium. Barriers for holes were 0.7 eV too high on average, and Al₂O₃'s and HfO₂'s on silicon 0.9 to 2.3 eV too high. Nine of the alloy channels weren't compared, SiGe among them. The channel's gap, which the barrier for electrons subtracts, is unchecked, as are the density, the permittivity and the bonds.", "properties": {}}, "caveats": ["The potential feels no long-range field, and it sets where the ions near the interface end up, and so the interface's dipole. Melting eight pairs again in r²SCAN moved their mean barriers by up to 0.7 eV, and the standard errors leave that out.", "A stack has a gap if r²SCAN gives it over 0.3 eV at its one k-point. The others are averaged in, and the mean is unsound if they are the majority.", "By our own rule, a cell is partly crystallised if its cations' strongest Bragg peak is over half a perfect crystal's. Glassy ones have 0.15 to 0.4 of it, and some lie between.", "The hybrid's gaps of these glasses can miss those of real films by about 2 eV either way. Silica's is 9.9 eV against a measured 8.9 (Afanas'ev and Stesmans, 2000)."], "this_stack": {"electron_barrier_ev": 1.392, "hole_barrier_ev": 2.973, "r2scan_gap_at_one_k_point_ev": 1.735}, "mean_of_all_stacks": {"electron_barrier_ev": 1.384, "hole_barrier_ev": 2.981, "percent_with_a_gap": 100.0}, "partly_crystallised": false, "strongest_bragg_peak_of_the_cations": 0.236, "mean_atom_of_the_channel_faces": {"bonds_to_insulator_anions": 2.0, "bonds_to_insulator_cations": 0.312, "bonds_along_the_face": 0.0, "share_with_under_four_bonds": 0.0}, "largest_force_left_ev_angstrom": 0.095, "quench_ps": 14.4, "structure_from_learned_potential": {"lattice_angstrom": [[11.336, 0.0, 0.0], [0.0, 11.336, 0.0], [0.0, 0.0, 31.89]], "sites_fractional": [["Ga", 0.0073, 0.0005, 0.4409], ["Ga", 0.2653, 0.2629, 0.4414], ["Ga", 0.0009, 0.5256, 0.4467], ["Ga", 0.2457, 0.7438, 0.4413], ["Ga", 0.5175, 0.0069, 0.4523], ["Ga", 0.737, 0.2272, 0.4496], ["Ga", 0.4899, 0.4953, 0.4392], ["Ga", 0.7894, 0.7894, 0.4444], ["As", 0.1158, 0.3764, 0.4036], ["As", 0.3784, 0.1159, 0.4033], ["As", 0.1315, 0.8776, 0.3972], ["As", 0.3809, 0.633, 0.3973], ["As", 0.6362, 0.3754, 0.4033], ["As", 0.8769, 0.13, 0.4018], ["As", 0.6315, 0.8821, 0.4034], ["As", 0.8744, 0.6338, 0.3993], ["Ga", 0.0003, 0.2538, 0.3563], ["Ga", 0.2548, 0.003, 0.3551], ["Ga", 0.004, 0.751, 0.3546], ["Ga", 0.2474, 0.4998, 0.357], ["Ga", 0.5022, 0.2497, 0.3582], ["Ga", 0.7516, 0.0035, 0.3562], ["Ga", 0.5083, 0.7575, 0.3558], ["Ga", 0.7526, 0.5022, 0.3563], ["As", 0.125, 0.125, 0.3111], ["As", 0.375, 0.375, 0.3111], ["As", 0.125, 0.625, 0.3111], ["As", 0.375, 0.875, 0.3111], ["As", 0.625, 0.125, 0.3111], ["As", 0.875, 0.375, 0.3111], ["As", 0.625, 0.625, 0.3111], ["As", 0.875, 0.875, 0.3111], ["Ga", 0.0, 0.0, 0.2666], ["Ga", 0.25, 0.25, 0.2666], ["Ga", 0.0, 0.5, 0.2666], ["Ga", 0.25, 0.75, 0.2666], ["Ga", 0.5, 0.0, 0.2666], ["Ga", 0.75, 0.25, 0.2666], ["Ga", 0.5, 0.5, 0.2666], ["Ga", 0.75, 0.75, 0.2666], ["As", 0.125, 0.375, 0.2222], ["As", 0.375, 0.125, 0.2222], ["As", 0.125, 0.875, 0.2222], ["As", 0.375, 0.625, 0.2222], ["As", 0.625, 0.375, 0.2222], ["As", 0.875, 0.125, 0.2222], ["As", 0.625, 0.875, 0.2222], ["As", 0.875, 0.625, 0.2222], ["Ga", 0.0, 0.25, 0.1777], ["Ga", 0.25, 0.0, 0.1777], ["Ga", 0.0, 0.75, 0.1777], ["Ga", 0.25, 0.5, 0.1777], ["Ga", 0.5, 0.25, 0.1777], ["Ga", 0.75, 0.0, 0.1777], ["Ga", 0.5, 0.75, 0.1777], ["Ga", 0.75, 0.5, 0.1777], ["As", 0.125, 0.125, 0.1333], ["As", 0.375, 0.375, 0.1333], ["As", 0.125, 0.625, 0.1333], ["As", 0.375, 0.875, 0.1333], ["As", 0.625, 0.125, 0.1333], ["As", 0.875, 0.375, 0.1333], ["As", 0.625, 0.625, 0.1333], ["As", 0.875, 0.875, 0.1333], ["Ga", 0.9964, 0.0047, 0.0888], ["Ga", 0.2476, 0.2509, 0.0891], ["Ga", 0.9977, 0.5033, 0.0904], ["Ga", 0.2513, 0.7443, 0.0896], ["Ga", 0.5047, 0.0013, 0.0868], ["Ga", 0.7488, 0.2532, 0.0843], ["Ga", 0.5022, 0.5051, 0.0888], ["Ga", 0.7397, 0.7554, 0.0858], ["As", 0.1253, 0.3851, 0.045], ["As", 0.3783, 0.1318, 0.046], ["As", 0.1189, 0.8682, 0.0491], ["As", 0.3835, 0.6327, 0.0436], ["As", 0.6233, 0.3924, 0.0405], ["As", 0.8894, 0.134, 0.0381], ["As", 0.6253, 0.8874, 0.0336], ["As", 0.8682, 0.6215, 0.0459], ["Ga", 0.9946, 0.2972, 0.9915], ["Ga", 0.2506, 0.9937, 0.011], ["Ga", 0.9845, 0.7567, 0.0047], ["Ga", 0.2774, 0.4843, 0.0026], ["Ga", 0.4858, 0.271, 0.9996], ["Ga", 0.7946, 0.9908, 0.9903], ["Ga", 0.4563, 0.7918, 0.9937], ["Ga", 0.7651, 0.5039, 0.9914], ["O", 0.4273, 0.4286, 0.8166], ["O", 0.1604, 0.8404, 0.722], ["Ga", 0.8791, 0.3092, 0.6785], ["O", 0.3475, 0.2043, 0.7225], ["O", 0.5654, 0.9999, 0.8459], ["Ga", 0.9044, 0.0696, 0.8953], ["Hf", 0.9301, 0.1348, 0.7648], ["Ga", 0.6039, 0.9868, 0.7223], ["O", 0.7107, 0.3141, 0.8908], ["O", 0.5966, 0.2057, 0.9666], ["O", 0.3162, 0.3098, 0.5773], ["Hf", 0.543, 0.3859, 0.8637], ["Ga", 0.9732, 0.8924, 0.8473], ["Ga", 0.6172, 0.3951, 0.701], ["Ga", 0.823, 0.9077, 0.6854], ["O", 0.9439, 0.9461, 0.5723], ["O", 0.6557, 0.6577, 0.6487], ["Hf", 0.0198, 0.8115, 0.6079], ["O", 0.3013, 0.1734, 0.8139], ["O", 0.539, 0.3289, 0.5354], ["Ga", 0.3943, 0.0717, 0.6896], ["O", 0.6792, 0.8459, 0.7076], ["Hf", 0.3922, 0.2842, 0.7772], ["O", 0.0492, 0.988, 0.8888], ["O", 0.1065, 0.113, 0.7275], ["O", 0.1148, 0.5481, 0.7998], ["Hf", 0.8335, 0.6011, 0.641], ["Ga", 0.0747, 0.9715, 0.7034], ["O", 0.9116, 0.7707, 0.6737], ["O", 0.407, 0.016, 0.9135], ["Ga", 0.356, 0.5652, 0.6849], ["O", 0.3549, 0.3543, 0.975], ["O", 0.0735, 0.7853, 0.8193], ["O", 0.2304, 0.4875, 0.5319], ["Hf", 0.8487, 0.3436, 0.8497], ["O", 0.6571, 0.6505, 0.5574], ["Hf", 0.1041, 0.461, 0.6433], ["Hf", 0.6623, 0.154, 0.629], ["Hf", 0.2527, 0.4758, 0.832], ["O", 0.9193, 0.9794, 0.7252], ["O", 0.6862, 0.4404, 0.8242], ["Hf", 0.4236, 0.0929, 0.8585], ["O", 0.2752, 0.1469, 0.6524], ["Hf", 0.7512, 0.5461, 0.779], ["O", 0.4752, 0.8192, 0.5939], ["O", 0.4989, 0.2532, 0.6229], ["Hf", 0.8367, 0.6344, 0.5383], ["Hf", 0.2445, 0.8031, 0.8324], ["Ga", 0.4893, 0.7049, 0.8078], ["O", 0.8834, 0.8575, 0.973], ["Hf", 0.0565, 0.4129, 0.759], ["O", 0.3783, 0.3797, 0.4531], ["Ga", 0.6208, 0.1914, 0.5255], ["O", 0.9053, 0.4568, 0.8013], ["Hf", 0.3744, 0.392, 0.5172], ["O", 0.9758, 0.5493, 0.5051], ["O", 0.0365, 0.9599, 0.6464], ["O", 0.742, 0.6105, 0.9467], ["O", 0.4809, 0.4563, 0.6771], ["O", 0.2582, 0.2546, 0.5001], ["O", 0.2256, 0.1453, 0.8948], ["O", 0.1941, 0.8027, 0.6005], ["Ga", 0.499, 0.953, 0.556], ["O", 0.4884, 0.9344, 0.5013], ["O", 0.7085, 0.0792, 0.7504], ["O", 0.898, 0.8966, 0.4671], ["O", 0.1307, 0.3665, 0.6981], ["O", 0.6049, 0.0824, 0.5693], ["O", 0.0927, 0.1479, 0.578], ["O", 0.3307, 0.4594, 0.8927], ["Hf", 0.2439, 0.9694, 0.9191], ["Ga", 0.6694, 0.8935, 0.8647], ["O", 0.8101, 0.0966, 0.9418], ["Hf", 0.1356, 0.287, 0.547], ["O", 0.4365, 0.257, 0.8913], ["O", 0.1342, 0.6201, 0.4539], ["O", 0.7114, 0.531, 0.714], ["Ga", 0.6126, 0.6736, 0.9111], ["O", 0.474, 0.7064, 0.9437], ["Ga", 0.3248, 0.8813, 0.6151], ["O", 0.9349, 0.4903, 0.881], ["O", 0.5371, 0.5386, 0.8938], ["O", 0.8357, 0.6766, 0.8025], ["O", 0.2279, 0.5724, 0.9557], ["O", 0.8442, 0.3601, 0.9704], ["O", 0.8636, 0.7206, 0.5959], ["Hf", 0.9781, 0.6181, 0.8344], ["O", 0.5726, 0.3126, 0.7476], ["O", 0.9113, 0.2982, 0.7343], ["O", 0.0126, 0.0362, 0.8094], ["O", 0.5882, 0.7487, 0.8511], ["O", 0.8233, 0.9627, 0.8587], ["O", 0.7001, 0.8151, 0.9156], ["O", 0.3688, 0.0197, 0.5847], ["Ga", 0.7332, 0.2482, 0.9437], ["O", 0.7681, 0.7205, 0.4933], ["O", 0.8129, 0.217, 0.5914], ["O", 0.269, 0.97, 0.8457], ["O", 0.7139, 0.2959, 0.668], ["Ga", 0.9882, 0.9106, 0.5181], ["O", 0.4878, 0.5303, 0.4964], ["O", 0.0465, 0.2568, 0.7942], ["O", 0.9289, 0.7462, 0.8793], ["O", 0.0973, 0.3563, 0.9469], ["Hf", 0.2723, 0.304, 0.9163], ["O", 0.8046, 0.2186, 0.8054], ["Hf", 0.0675, 0.6882, 0.7053], ["O", 0.0532, 0.6343, 0.6421], ["O", 0.6031, 0.1389, 0.47], ["O", 0.7532, 0.4702, 0.5179], ["Ga", 0.656, 0.2033, 0.7823], ["O", 0.4404, 0.7046, 0.6968], ["O", 0.2874, 0.4858, 0.6384], ["Ga", 0.8479, 0.7416, 0.93], ["Ga", 0.6077, 0.6866, 0.7066], ["Ga", 0.5595, 0.6769, 0.6007], ["Ga", 0.1946, 0.2182, 0.6974], ["O", 0.0575, 0.3943, 0.5901], ["Ga", 0.3486, 0.8348, 0.7233], ["Hf", 0.9537, 0.0979, 0.6108], ["O", 0.1481, 0.5919, 0.8762], ["O", 0.7865, 0.0285, 0.646], ["Hf", 0.064, 0.5246, 0.9248], ["O", 0.9878, 0.6551, 0.9571], ["O", 0.3333, 0.921, 0.671], ["Hf", 0.8591, 0.3526, 0.549], ["O", 0.4936, 0.5211, 0.5864], ["O", 0.1693, 0.054, 0.9675], ["O", 0.5914, 0.6493, 0.7669], ["O", 0.3599, 0.7859, 0.7808], ["O", 0.5556, 0.0708, 0.6723], ["O", 0.354, 0.6484, 0.8415], ["Hf", 0.3404, 0.6325, 0.9094], ["O", 0.0209, 0.7546, 0.5401], ["O", 0.9931, 0.3099, 0.5141], ["O", 0.9795, 0.5691, 0.734], ["O", 0.9854, 0.2074, 0.6568], ["O", 0.2575, 0.791, 0.8971], ["O", 0.5306, 0.2199, 0.8188], ["O", 0.0771, 0.0205, 0.4917], ["O", 0.832, 0.4995, 0.59], ["O", 0.242, 0.3847, 0.774], ["O", 0.1728, 0.3372, 0.8608], ["Hf", 0.1277, 0.1561, 0.8402], ["Ga", 0.3598, 0.172, 0.6039], ["Hf", 0.1468, 0.6374, 0.5167], ["O", 0.7686, 0.24, 0.5075], ["Ga", 0.4272, 0.4056, 0.6203], ["O", 0.447, 0.9718, 0.7367], ["O", 0.9248, 0.457, 0.6623], ["O", 0.9542, 0.2132, 0.8743], ["Ga", 0.6021, 0.5039, 0.5368], ["O", 0.3281, 0.8805, 0.9783], ["O", 0.2159, 0.6018, 0.7083], ["O", 0.2614, 0.7545, 0.498]]}, "structure_after_r2scan": {"lattice_angstrom": [[11.336, 0.0, 0.0], [0.0, 11.336, 0.0], [0.0, 0.0, 31.89]], "sites_fractional": [["Ga", 0.9949, 0.991, 0.4444], ["Ga", 0.2648, 0.2687, 0.4439], ["Ga", 0.0128, 0.5259, 0.4458], ["Ga", 0.2458, 0.7461, 0.4425], ["Ga", 0.5039, 0.9987, 0.4481], ["Ga", 0.7232, 0.2164, 0.448], ["Ga", 0.4935, 0.4916, 0.4457], ["Ga", 0.776, 0.7774, 0.4448], ["As", 0.1185, 0.3763, 0.4031], ["As", 0.3708, 0.1188, 0.403], ["As", 0.1275, 0.8785, 0.3991], ["As", 0.3846, 0.6301, 0.401], ["As", 0.632, 0.3738, 0.4043], ["As", 0.8736, 0.1255, 0.4029], ["As", 0.627, 0.8769, 0.4021], ["As", 0.875, 0.6303, 0.4001], ["Ga", 0.9987, 0.2515, 0.3569], ["Ga", 0.2505, 0.0018, 0.3552], ["Ga", 0.0022, 0.7508, 0.3554], ["Ga", 0.2509, 0.5013, 0.3577], ["Ga", 0.5, 0.249, 0.3582], ["Ga", 0.7501, 0.0006, 0.3562], ["Ga", 0.5046, 0.7527, 0.3557], ["Ga", 0.7514, 0.5002, 0.3568], ["As", 0.125, 0.125, 0.3111], ["As", 0.375, 0.375, 0.3111], ["As", 0.125, 0.625, 0.3111], ["As", 0.375, 0.875, 0.3111], ["As", 0.625, 0.125, 0.3111], ["As", 0.875, 0.375, 0.3111], ["As", 0.625, 0.625, 0.3111], ["As", 0.875, 0.875, 0.3111], ["Ga", 0.0, 0.0, 0.2666], ["Ga", 0.25, 0.25, 0.2666], ["Ga", 0.0, 0.5, 0.2666], ["Ga", 0.25, 0.75, 0.2666], ["Ga", 0.5, 0.0, 0.2666], ["Ga", 0.75, 0.25, 0.2666], ["Ga", 0.5, 0.5, 0.2666], ["Ga", 0.75, 0.75, 0.2666], ["As", 0.125, 0.375, 0.2222], ["As", 0.375, 0.125, 0.2222], ["As", 0.125, 0.875, 0.2222], ["As", 0.375, 0.625, 0.2222], ["As", 0.625, 0.375, 0.2222], ["As", 0.875, 0.125, 0.2222], ["As", 0.625, 0.875, 0.2222], ["As", 0.875, 0.625, 0.2222], ["Ga", 0.0, 0.25, 0.1777], ["Ga", 0.25, 0.0, 0.1777], ["Ga", 0.0, 0.75, 0.1777], ["Ga", 0.25, 0.5, 0.1777], ["Ga", 0.5, 0.25, 0.1777], ["Ga", 0.75, 0.0, 0.1777], ["Ga", 0.5, 0.75, 0.1777], ["Ga", 0.75, 0.5, 0.1777], ["As", 0.125, 0.125, 0.1333], ["As", 0.375, 0.375, 0.1333], ["As", 0.125, 0.625, 0.1333], ["As", 0.375, 0.875, 0.1333], ["As", 0.625, 0.125, 0.1333], ["As", 0.875, 0.375, 0.1333], ["As", 0.625, 0.625, 0.1333], ["As", 0.875, 0.875, 0.1333], ["Ga", 0.998, 0.0016, 0.0883], ["Ga", 0.2492, 0.2483, 0.0889], ["Ga", 0.9993, 0.5011, 0.09], ["Ga", 0.2512, 0.7429, 0.089], ["Ga", 0.5064, 0.9981, 0.0864], ["Ga", 0.7497, 0.2504, 0.0843], ["Ga", 0.5025, 0.5038, 0.0885], ["Ga", 0.7399, 0.7532, 0.0855], ["As", 0.1228, 0.3779, 0.0446], ["As", 0.3772, 0.1255, 0.0456], ["As", 0.1162, 0.8624, 0.0475], ["As", 0.3789, 0.6245, 0.0427], ["As", 0.6215, 0.3858, 0.0405], ["As", 0.8876, 0.1267, 0.0374], ["As", 0.6228, 0.8792, 0.0327], ["As", 0.865, 0.614, 0.0458], ["Ga", 0.9932, 0.2854, 0.9913], ["Ga", 0.2511, 0.9862, 0.0099], ["Ga", 0.981, 0.7465, 0.0036], ["Ga", 0.2748, 0.472, 0.0015], ["Ga", 0.485, 0.2624, 0.9993], ["Ga", 0.7917, 0.9798, 0.9898], ["Ga", 0.4536, 0.7779, 0.9923], ["Ga", 0.7633, 0.4917, 0.9914], ["O", 0.4204, 0.4059, 0.8159], ["O", 0.1464, 0.8072, 0.7218], ["Ga", 0.8633, 0.2889, 0.6787], ["O", 0.3358, 0.1777, 0.7208], ["O", 0.5618, 0.9804, 0.8436], ["Ga", 0.9009, 0.0514, 0.8943], ["Hf", 0.9301, 0.1145, 0.7633], ["Ga", 0.5807, 0.9565, 0.7205], ["O", 0.7089, 0.2963, 0.8898], ["O", 0.5967, 0.1961, 0.9669], ["O", 0.301, 0.2895, 0.5791], ["Hf", 0.5449, 0.365, 0.8603], ["Ga", 0.9692, 0.8724, 0.8473], ["Ga", 0.5993, 0.363, 0.7002], ["Ga", 0.8049, 0.8795, 0.6883], ["O", 0.9078, 0.9093, 0.5766], ["O", 0.61, 0.6344, 0.6481], ["Hf", 0.0006, 0.7708, 0.6091], ["O", 0.2984, 0.1502, 0.8116], ["O", 0.5326, 0.3047, 0.5377], ["Ga", 0.3741, 0.0394, 0.6867], ["O", 0.6588, 0.8153, 0.7078], ["Hf", 0.3859, 0.2619, 0.7751], ["O", 0.0451, 0.9679, 0.8887], ["O", 0.0985, 0.0822, 0.7252], ["O", 0.108, 0.5294, 0.7979], ["Hf", 0.7632, 0.5382, 0.6314], ["Ga", 0.0617, 0.9401, 0.7021], ["O", 0.9013, 0.7523, 0.6731], ["O", 0.4082, 0.9963, 0.9121], ["Ga", 0.3256, 0.5294, 0.6905], ["O", 0.3515, 0.3411, 0.974], ["O", 0.0685, 0.7652, 0.8191], ["O", 0.2399, 0.5063, 0.5353], ["Hf", 0.8447, 0.3222, 0.848], ["O", 0.6665, 0.6104, 0.5696], ["Hf", 0.0868, 0.4444, 0.6434], ["Hf", 0.6472, 0.1237, 0.6292], ["Hf", 0.2473, 0.4564, 0.8308], ["O", 0.9086, 0.9546, 0.7256], ["O", 0.6882, 0.4144, 0.819], ["Hf", 0.4206, 0.0748, 0.8573], ["O", 0.259, 0.1174, 0.6505], ["Hf", 0.7643, 0.5173, 0.772], ["O", 0.4487, 0.7914, 0.587], ["O", 0.4832, 0.2271, 0.6238], ["Hf", 0.8376, 0.6157, 0.5318], ["Hf", 0.2401, 0.7809, 0.8324], ["Ga", 0.4853, 0.6793, 0.8061], ["O", 0.8782, 0.845, 0.9719], ["Hf", 0.0539, 0.3948, 0.7567], ["O", 0.3743, 0.3839, 0.4588], ["Ga", 0.6015, 0.1631, 0.5241], ["O", 0.908, 0.4316, 0.8016], ["Hf", 0.3686, 0.3937, 0.5235], ["O", 0.9812, 0.5421, 0.503], ["O", 0.034, 0.9255, 0.6448], ["O", 0.7379, 0.5941, 0.9459], ["O", 0.4569, 0.4237, 0.6804], ["O", 0.2475, 0.2563, 0.5021], ["O", 0.2282, 0.1245, 0.8918], ["O", 0.1728, 0.7694, 0.5891], ["Ga", 0.4745, 0.931, 0.5523], ["O", 0.4759, 0.926, 0.4972], ["O", 0.684, 0.0467, 0.7489], ["O", 0.8823, 0.8849, 0.468], ["O", 0.1118, 0.3352, 0.6945], ["O", 0.5826, 0.056, 0.5683], ["O", 0.0718, 0.1185, 0.5798], ["O", 0.3187, 0.4418, 0.8925], ["Hf", 0.2455, 0.9509, 0.9185], ["Ga", 0.6638, 0.873, 0.863], ["O", 0.8094, 0.0841, 0.9412], ["Hf", 0.1209, 0.2553, 0.5486], ["O", 0.4337, 0.2412, 0.8897], ["O", 0.1391, 0.6248, 0.4564], ["O", 0.696, 0.5, 0.7063], ["Ga", 0.6092, 0.6526, 0.9097], ["O", 0.4724, 0.6858, 0.9435], ["Ga", 0.2978, 0.853, 0.6102], ["O", 0.9296, 0.4691, 0.881], ["O", 0.534, 0.5172, 0.8915], ["O", 0.8307, 0.6496, 0.8005], ["O", 0.2232, 0.5598, 0.955], ["O", 0.8422, 0.348, 0.9706], ["O", 0.8771, 0.6326, 0.5967], ["Hf", 0.9729, 0.5961, 0.8348], ["O", 0.5616, 0.2815, 0.747], ["O", 0.8994, 0.2839, 0.7342], ["O", 0.0091, 0.0167, 0.8086], ["O", 0.5815, 0.7292, 0.8492], ["O", 0.8191, 0.9429, 0.8586], ["O", 0.6945, 0.7956, 0.9138], ["O", 0.3453, 0.9954, 0.5818], ["Ga", 0.7333, 0.2358, 0.9436], ["O", 0.7461, 0.7072, 0.4943], ["O", 0.7983, 0.1693, 0.5905], ["O", 0.2675, 0.9473, 0.8449], ["O", 0.6986, 0.2606, 0.6694], ["Ga", 0.9592, 0.8985, 0.5214], ["O", 0.5054, 0.513, 0.5034], ["O", 0.0496, 0.2343, 0.7896], ["O", 0.9223, 0.726, 0.8784], ["O", 0.0943, 0.341, 0.9461], ["Hf", 0.2702, 0.2845, 0.9153], ["O", 0.8004, 0.1904, 0.8036], ["Hf", 0.0398, 0.6614, 0.7071], ["O", 0.0678, 0.6224, 0.646], ["O", 0.5884, 0.1298, 0.4669], ["O", 0.7664, 0.4503, 0.5195], ["Ga", 0.6497, 0.1729, 0.7817], ["O", 0.4092, 0.6686, 0.7007], ["O", 0.2692, 0.4625, 0.6404], ["Ga", 0.8427, 0.7258, 0.9296], ["Ga", 0.5816, 0.6578, 0.7064], ["Ga", 0.5277, 0.6505, 0.5967], ["Ga", 0.1842, 0.1913, 0.6961], ["O", 0.0519, 0.373, 0.59], ["Ga", 0.3256, 0.8048, 0.7223], ["Hf", 0.937, 0.0613, 0.6135], ["O", 0.1396, 0.5732, 0.8745], ["O", 0.7679, 0.9966, 0.6482], ["Hf", 0.0598, 0.5093, 0.9246], ["O", 0.9829, 0.6407, 0.9567], ["O", 0.3126, 0.8856, 0.6664], ["Hf", 0.8391, 0.3076, 0.5495], ["O", 0.4683, 0.4926, 0.5855], ["O", 0.1764, 0.0489, 0.9652], ["O", 0.5861, 0.6185, 0.7647], ["O", 0.3516, 0.7602, 0.7805], ["O", 0.535, 0.0357, 0.6695], ["O", 0.3499, 0.6258, 0.8413], ["Hf", 0.3394, 0.6135, 0.9088], ["O", 0.9935, 0.74, 0.5389], ["O", 0.98, 0.286, 0.5162], ["O", 0.9421, 0.5388, 0.7336], ["O", 0.9573, 0.1736, 0.6591], ["O", 0.2562, 0.7706, 0.8969], ["O", 0.5266, 0.2, 0.8183], ["O", 0.0507, 0.0119, 0.4976], ["O", 0.7249, 0.4038, 0.5956], ["O", 0.2397, 0.3671, 0.7712], ["O", 0.1705, 0.3146, 0.8584], ["Hf", 0.126, 0.136, 0.8387], ["Ga", 0.3481, 0.1472, 0.6032], ["Hf", 0.1491, 0.6491, 0.5205], ["O", 0.7527, 0.2134, 0.5071], ["Ga", 0.4083, 0.3801, 0.6232], ["O", 0.4217, 0.9411, 0.7332], ["O", 0.9001, 0.4354, 0.6549], ["O", 0.9524, 0.193, 0.8718], ["Ga", 0.6137, 0.4593, 0.5461], ["O", 0.3257, 0.8682, 0.9776], ["O", 0.1786, 0.5524, 0.7141], ["O", 0.2577, 0.7671, 0.4993]]}, "definitions": "The barrier for holes is the channel's valence edge less the insulator's, and that for electrons is the insulator's conduction edge less the channel's. By our own rule, the glass's valence edge passes over one filled level for every 20 anions, which in oxides usually puts it 0.2 to 0.7 eV under the highest, and with nitrogen can put it further. Its conduction edge passes over up to as many empty levels that are spread over fewer than ten atoms.", "run_times": ["r²SCAN and HSE06 on the channel's crystal in our DFT code (8 atoms): 46 s on 16 vCPUs (Intel Xeon).", "melt, quench and vibrations of the glass with PET-MAD, 6 runs (110 atoms): 1,076 to 1,685 s each on 4 vCPUs (Intel Xeon).", "r²SCAN relaxation of the glass in our DFT code, 6 runs (110 atoms): 216 to 539 s each on 16 vCPUs (AMD EPYC).", "levels of the glass in our DFT code, once with HSE06 and twice with dielectric-dependent PBE0, 6 runs (110 atoms): 463 to 854 s each on 16 vCPUs (AMD EPYC, Intel Xeon).", "melt and quench of the insulator on the channel with PET-MAD, 10 runs (243 atoms): 553 to 1,423 s each on 16 vCPUs (AMD EPYC, Intel Xeon).", "r²SCAN relaxation of the stack in our DFT code, 10 runs (243 atoms): 373 to 686 s each on 16 vCPUs (AMD EPYC, Intel Xeon)."]}